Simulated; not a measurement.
{"formula": "Cr2AlC", "space_group": "P6_3/mmc", "property": "the elastic constants, and the bulk, shear and Young's moduli", "method": {"name": "small strains, starting from the crystal as relaxed in BEEF-vdW", "program": "VASP 6.6.1", "run_in": "BEEF-vdW", "as_run": ["VASP strained the relaxed crystal, in BEEF-vdW."], "in_general": "The cell is strained slightly along each independent direction, its atoms are relaxed, and the elastic constants are read from the stresses, in the ground state's own method and magnetic order. The moduli are Hill's means for a dense polycrystal at 0 K. They say how a perfect crystal gives at first, and nothing of when it yields or breaks. Our DFT code, VASP or ABINIT gives the forces and stresses, and our own scripts fit the constants to them. Outside our DFT code they also relax the atoms, and they correct VASP's stress for its cutoff."}, "notes": ["VASP strained the relaxed crystal, in BEEF-vdW."], "structure": {"cell": {"a": 2.85, "c": 12.752}, "sites": [["Cr", "4f", "1/3", "2/3", 0.585], ["Al", "2c", "1/3", "2/3", 0.25], ["C", "2a", 0, 0, 0]], "relaxed_in": "BEEF-vdW", "starting_structure": "a calculated one from the Materials Project"}, "values": {"bulk_modulus_in_GPa": 172, "shear_modulus_in_GPa": 131, "Young's_modulus_in_GPa": 313}, "notes_on_the_results": {"notes": ["Elastic constants in GPa (atoms relaxed under strains of about 2%, x along a and y in the plane of a and b, averaged over magnetic domains): C₁₁ = 341, C₁₂ = 69.3, C₁₃ = 95.3, C₃₃ = 353, C₄₄ = 130.", "A polycrystal, by Hill's mean: bulk modulus 172 GPa, shear modulus 131 GPa, Young's modulus 313 GPa, Poisson's ratio 0.20."]}, "run_times": {"this_calculation": ["The learned potential PET-OMat, finite-difference Hessian to precondition DFT's relaxation, 7 runs (16 atoms): 9 to 11 s each on 4 vCPUs (Intel Xeon), summing to 72 s.", "VASP, BEEF-vdW relaxation in a fixed cell for the elastic constants, 7 runs (16 atoms, 1,200 k-points, spin-polarised): from 22 min (2 steps) to 93 min (3 steps) on 32 vCPUs, summing to 7.0 h.", "Together these used 224 vCPU-hours."]}}